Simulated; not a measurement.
{"formula": "K2CeErSe4", "space_group": "P2/m", "property": "effective masses", "method": {"name": "r²SCAN+rVV10 without spin–orbit coupling or phonons, as the bare bands' conductivity masses, averaged over each edge's carriers at 300 K", "program": "Our DFT code and BoltzTraP2 26.3.1", "known_error": "We have no test on magnets or on bands as narrow as its holes', whose masses depend strongly on the functional, and whose real carriers often hop as small polarons."}, "notes": ["A carrier's mass is the harmonic mean over directions.", "The distance to the next band is the least at one k-point, among the states within 0.1 eV of the edge.", "A density-of-states mass is that of one band with both spins which would hold as many carriers.", "Real 4f levels, which are left out, can lie within the gap, and then take the place of a band edge.", "The moments are held in their order, which a real crystal may have lost at 300 K. Another order, even of nearly the same energy, can halve or double a heavy mass.", "Values are capped at 50 mₑ. A heavier mass is only rough, and the interpolation's noise can make it far too light.", "Coordinates of k are in the reciprocal axes of the conventional cell.", "The remaining notes are on the crystal's structure and ground state.", "Er is calculated as trivalent, with its 4f electrons held in the core, so their moment and levels are left out. Its PAW file is pslibrary's, regenerated with an added f projector that was set by agreement with VASP.", "r²SCAN leaves the 4f electron of trivalent Ce at the Fermi level, which can make an insulator a metal. A partly filled 4f shell has several states in r²SCAN, and a calculation can end in one that is up to 0.1 eV per atom above the lowest.", "r²SCAN+rVV10 can choose the wrong magnetic order, or give one to a crystal that really has none."], "caution": "Some of these results are doubtful; see the notes after them.", "values": {"electron_mass_mₑ": 1.7, "electron_masses_by_direction_mₑ": {"at 16° from the normal to the bc plane": 1.6, "along b": 1.6, "at 16° from c": 2.1}, "electron_density_of_states_mass_mₑ": 1.1, "effective_density_of_conduction_states_at_300_K_per_cm3": 3e+19, "conduction_bottom_at": "zone-boundary point k = (0.5, 0.5, −0.5)", "distance_to_the_next_conduction_band_of_its_spin_eV": 0.01, "distance_to_the_conduction_bottom_of_the_other_spin_eV": 0.09, "hole_mass_mₑ": "over 50", "hole_masses_by_direction_mₑ": {"along b": 23, "at 7° from c": "over 50", "at 7° from the normal to the bc plane": "over 50"}, "hole_density_of_states_mass_mₑ": 15, "effective_density_of_valence_states_at_300_K_per_cm3": 1.5e+21, "valence_top_at": "zone-boundary point k = (0, 0.5, 0)", "distance_to_the_next_valence_band_of_its_spin_eV": 1.49, "distance_to_the_valence_top_of_the_other_spin_eV": 1.5}, "structure": {"cell": {"a": 7.366, "b": 4.246, "c": 7.933, "beta": 107.95}, "sites": [["K", "1a", 0, 0, 0], ["K", "1e", 0.5, 0.5, 0], ["Ce", "1f", 0, 0.5, 0.5], ["Er", "1g", 0.5, 0, 0.5], ["Se", "2m", 0.2488, 0, 0.7119], ["Se", "2n", 0.2747, 0.5, 0.2929]], "relaxed_in": "r²SCAN+rVV10", "starting_structure": "a calculated one from the Alexandria database"}, "ground_state": {"method": "r²SCAN+rVV10", "program": "our DFT code", "energy_above_hull_meV_per_atom": 10, "magnetic_order_without_the_4f_moments_of_Er": "ferromagnetic", "kind_of_order_is_decided_in_this_method": false}, "notes_on_the_results": {"notes": ["The valence band comes within 0.02 eV of its top at the zone-boundary point k = (0.5, 0.5, −0.5) too.", "Holes, whose edge lies at the zone-boundary point k = (0, 0.5, 0): 22.8 mₑ along b, 1300 at 7° from c and 2900 at 7° from the normal to the bc plane, with a harmonic mean of 67. Their band comes within 0.02 eV of that edge at the zone-boundary point k = (0.5, 0.5, −0.5), where the gap counts as direct. Their density-of-states mass, that of one band with both spins which would hold as many carriers as all their valleys do, is 15.3 mₑ. At the edge's own wavevector, the next band of its spin lies 2.10 eV lower. Among the states within 0.1 eV of the edge, that vertical distance falls to about 1.49 eV. The other spin's edge lies about 1.50 eV lower.", "HSE06 puts the valence top at Γ, so the holes' masses may differ from these.", "The gap of these bands, 0.85 eV, is well under HSE06's, 2.78, so their edges may be other states than the real ones, or have other shapes.", "The conduction band may be cerium's 4f, which r²SCAN misplaces.", "The remaining notes are on the crystal's structure and ground state.", "The magnetic order is undecided, since the lowest states are too close to rank with confidence.", "The gap depends on the order: in r²SCAN+rVV10 and on the same k-points, another state, with opposed spins and no net moment, has a gap that is 0.08 eV wider.", "Beside the open 4f shell of trivalent Ce, the gap in r²SCAN+rVV10 usually opens at the 4f levels, and one of this size was typically a third of HSE06's in our tests."]}, "run_times": {"this_property": ["Our DFT code, r²SCAN+rVV10 single point with band energies, 5 runs (8 atoms, 180 k-points, spin-polarised): from 22 s (bands at 72 k-points) to 36 s (bands at 320 k-points) on 16 vCPUs (AMD EPYC), summing to 2.7 min.", "BoltzTraP2, band interpolation and Boltzmann transport (8 atoms, 8 bands, 592 irreducible k-points): 7 s on 4 vCPUs (AMD EPYC).", "Together these used 44 vCPU-minutes."]}}